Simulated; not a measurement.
{"material": "amorphous BeO on 4H-SiC", "family": "amorphous insulators on GaN and silicon carbide", "design": {"channel": "4H-SiC", "host": "Be", "guest": "Be", "share": 0.4, "nitrogen": 0}, "what": "one periodic stack of amorphous BeO and 4H-SiC(0001), with two interfaces", "formula": "Be71C120H24O83Si120", "method": "Quenched from the melt with the learned potential PET-MAD, and partly relaxed in r²SCAN with the channel's inner planes held. The barriers use this stack's line-up, HSE06 edges for the channel, and dielectric-dependent PBE0 edges for the vibrating glass. The channel is two mirrored halves, whose backs are capped with hydrogen and face each other across a gap.", "check_against_measurements": {"summary": "Barriers for holes were compared with 18 photoemission values from three groups, mostly of simple oxides on GaN. A change of insulator within one group's values was 0.63 eV off, against 1.03 eV for predicting no change, but among the metal oxides alone it was hardly better than predicting no change. Barriers for electrons failed the same check (1.6 eV off, no better than no change), and oxynitrides, the interface's own dipole and the other properties are unchecked.", "properties": {"barrier for holes": {"bar": "missed, with an error in a change of 0.63 eV, where 0.5 was allowed and predicting no change gives 1.03", "least_change_taken_as_resolved": "0.65 eV"}}, "failed": {"barrier for electrons": "an error in a change of 1.63 eV, against a bar of 0.50 and 1.60 for predicting no change"}}, "known_limit": "Against 12 measured cases on GaN and SiC, ten of this method's conduction edges were within about 0.8 eV, as often high as low. MgO's was about 3 eV too low, and that of an oxide of Al and Ti 1.5 eV too high. So a change in the barrier for electrons between insulators was no better than predicting none.", "caveats": ["By our own rule, a cell is partly crystallised if its cations' strongest Bragg peak is over half a perfect crystal's. Glassy ones have 0.15 to 0.4 of it, and some lie between.", "The hybrid's gaps of these glasses can miss those of real films by about 2 eV either way. Silica's is 9.9 eV against a measured 8.9 (Afanas'ev and Stesmans, 2000), and MgO's barriers on GaN are 2.3 eV for holes and 0.1 for electrons, against a measured 1.2 and 2.8 (Supardan and colleagues, 2019)."], "quench_ps": 14.4, "partly_crystallised": false, "strongest_bragg_peak_of_the_cations": 0.221, "barriers_ev": {"electrons": 2.268, "holes": 2.93}, "r2scan_gap_at_one_k_point_ev": 3.076, "largest_force_left_ev_angstrom": 0.025, "structure_from_learned_potential": {"lattice_angstrom": [[9.228, 5.328, 0.0], [-9.228, 5.328, 0.0], [0.0, 0.0, 44.569]], "sites_fractional": [["Si", 0.9962, 0.504, 0.6143], ["Si", 0.1606, 0.8338, 0.6162], ["Si", 0.9959, 0.0057, 0.614], ["Si", 0.1611, 0.3329, 0.6167], ["Si", 0.3417, 0.6691, 0.6166], ["Si", 0.3286, 0.1679, 0.6173], ["Si", 0.5021, 0.5027, 0.614], ["Si", 0.6695, 0.8362, 0.6142], ["Si", 0.496, 0.0005, 0.6165], ["Si", 0.6654, 0.3383, 0.6143], ["Si", 0.8322, 0.673, 0.6129], ["Si", 0.8307, 0.1731, 0.6136], ["C", 0.1699, 0.6695, 0.6029], ["C", 0.3289, 0.0008, 0.6024], ["C", 0.1648, 0.1699, 0.6015], ["C", 0.3314, 0.4988, 0.6021], ["C", 0.5015, 0.836, 0.6013], ["C", 0.4966, 0.3332, 0.6014], ["C", 0.6653, 0.669, 0.5992], ["C", 0.8304, 0.005, 0.6], ["C", 0.6625, 0.1693, 0.6012], ["C", 0.8315, 0.5046, 0.5996], ["C", 0.9997, 0.8393, 0.6001], ["C", 0.9999, 0.3386, 0.6006], ["Si", 0.1679, 0.6674, 0.5592], ["Si", 0.3322, 0.0001, 0.5593], ["Si", 0.1666, 0.1673, 0.5588], ["Si", 0.3324, 0.4994, 0.5589], ["Si", 0.5001, 0.8337, 0.5588], ["Si", 0.4991, 0.3329, 0.5587], ["Si", 0.6664, 0.6669, 0.5577], ["Si", 0.8326, 0.0007, 0.558], ["Si", 0.6656, 0.1668, 0.5586], ["Si", 0.8328, 0.5006, 0.5579], ["Si", 0.0005, 0.8348, 0.5582], ["Si", 0.0005, 0.3344, 0.5584], ["C", 0.1667, 0.5, 0.5444], ["C", 0.3333, 0.8333, 0.5444], ["C", 0.1667, 1.0, 0.5444], ["C", 0.3333, 0.3333, 0.5444], ["C", 0.5, 0.6667, 0.5444], ["C", 0.5, 0.1667, 0.5444], ["C", 0.6667, 0.5, 0.5444], ["C", 0.8333, 0.8333, 0.5444], ["C", 0.6667, 1.0, 0.5444], ["C", 0.8333, 0.3333, 0.5444], ["C", 0.0, 0.6667, 0.5444], ["C", 0.0, 0.1667, 0.5444], ["Si", 0.1667, 0.5, 0.5019], ["Si", 0.3333, 0.8333, 0.5019], ["Si", 0.1667, 1.0, 0.5019], ["Si", 0.3333, 0.3333, 0.5019], ["Si", 0.5, 0.6667, 0.5019], ["Si", 0.5, 0.1667, 0.5019], ["Si", 0.6667, 0.5, 0.5019], ["Si", 0.8333, 0.8333, 0.5019], ["Si", 0.6667, 1.0, 0.5019], ["Si", 0.8333, 0.3333, 0.5019], ["Si", 0.0, 0.6667, 0.5019], ["Si", 0.0, 0.1667, 0.5019], ["C", 0.1667, 0.6667, 0.4877], ["C", 0.3333, 0.0, 0.4877], ["C", 0.1667, 0.1667, 0.4877], ["C", 0.3333, 0.5, 0.4877], ["C", 0.5, 0.8333, 0.4877], ["C", 0.5, 0.3333, 0.4877], ["C", 0.6667, 0.6667, 0.4877], ["C", 0.8333, 0.0, 0.4877], ["C", 0.6667, 0.1667, 0.4877], ["C", 0.8333, 0.5, 0.4877], ["C", 0.0, 0.8333, 0.4877], ["C", 0.0, 0.3333, 0.4877], ["Si", 0.1667, 0.6667, 0.4454], ["Si", 0.3333, 0.0, 0.4454], ["Si", 0.1667, 0.1667, 0.4454], ["Si", 0.3333, 0.5, 0.4454], ["Si", 0.5, 0.8333, 0.4454], ["Si", 0.5, 0.3333, 0.4454], ["Si", 0.6667, 0.6667, 0.4454], ["Si", 0.8333, 0.0, 0.4454], ["Si", 0.6667, 0.1667, 0.4454], ["Si", 0.8333, 0.5, 0.4454], ["Si", 0.0, 0.8333, 0.4454], ["Si", 0.0, 0.3333, 0.4454], ["C", 1.0, 0.5, 0.4314], ["C", 0.1667, 0.8333, 0.4314], ["C", 0.0, 0.0, 0.4314], ["C", 0.1667, 0.3333, 0.4314], ["C", 0.3333, 0.6667, 0.4314], ["C", 0.3333, 0.1667, 0.4314], ["C", 0.5, 0.5, 0.4314], ["C", 0.6667, 0.8333, 0.4314], ["C", 0.5, 1.0, 0.4314], ["C", 0.6667, 0.3333, 0.4314], ["C", 0.8333, 0.6667, 0.4314], ["C", 0.8333, 0.1667, 0.4314], ["Si", 1.0, 0.5, 0.3889], ["Si", 0.1667, 0.8333, 0.3889], ["Si", 0.0, 0.0, 0.3889], ["Si", 0.1667, 0.3333, 0.3889], ["Si", 0.3333, 0.6667, 0.3889], ["Si", 0.3333, 0.1667, 0.3889], ["Si", 0.5, 0.5, 0.3889], ["Si", 0.6667, 0.8333, 0.3889], ["Si", 0.5, 1.0, 0.3889], ["Si", 0.6667, 0.3333, 0.3889], ["Si", 0.8333, 0.6667, 0.3889], ["Si", 0.8333, 0.1667, 0.3889], ["C", 0.1667, 0.6667, 0.3747], ["C", 0.3333, 0.0, 0.3747], ["C", 0.1667, 0.1667, 0.3747], ["C", 0.3333, 0.5, 0.3747], ["C", 0.5, 0.8333, 0.3747], ["C", 0.5, 0.3333, 0.3747], ["C", 0.6667, 0.6667, 0.3747], ["C", 0.8333, 0.0, 0.3747], ["C", 0.6667, 0.1667, 0.3747], ["C", 0.8333, 0.5, 0.3747], ["C", 0.0, 0.8333, 0.3747], ["C", 0.0, 0.3333, 0.3747], ["H", 0.1667, 0.6667, 0.3507], ["H", 0.3333, 0.0, 0.3507], ["H", 0.1667, 0.1667, 0.3507], ["H", 0.3333, 0.5, 0.3507], ["H", 0.5, 0.8333, 0.3507], ["H", 0.5, 0.3333, 0.3507], ["H", 0.6667, 0.6667, 0.3507], ["H", 0.8333, 0.0, 0.3507], ["H", 0.6667, 0.1667, 0.3507], ["H", 0.8333, 0.5, 0.3507], ["H", 0.0, 0.8333, 0.3507], ["H", 0.0, 0.3333, 0.3507], ["Si", 0.0009, 0.4972, 0.0018], ["Si", 0.1746, 0.8288, 0.9988], ["Si", 0.0041, 0.9942, 0.999], ["Si", 0.1673, 0.3377, 0.9999], ["Si", 0.3344, 0.6633, 0.0018], ["Si", 0.3316, 0.1642, 0.0006], ["Si", 0.4946, 0.4939, 0.9996], ["Si", 0.6632, 0.8307, 0.9975], ["Si", 0.5014, 0.9942, 0.9995], ["Si", 0.6627, 0.3323, 0.0002], ["Si", 0.8405, 0.6668, 0.0008], ["Si", 0.8376, 0.1668, 0.9996], ["C", 0.1669, 0.6629, 0.0151], ["C", 0.3358, 0.9992, 0.0136], ["C", 0.1648, 0.1661, 0.0129], ["C", 0.3339, 0.4977, 0.0152], ["C", 0.5009, 0.8306, 0.0151], ["C", 0.4973, 0.3304, 0.0148], ["C", 0.6675, 0.6638, 0.0117], ["C", 0.8354, 0.9967, 0.0121], ["C", 0.6679, 0.1654, 0.0126], ["C", 0.8326, 0.4972, 0.0143], ["C", 0.0064, 0.8322, 0.0142], ["C", 0.0006, 0.3317, 0.0151], ["Si", 0.1667, 0.6664, 0.0569], ["Si", 0.3337, 0.9997, 0.0562], ["Si", 0.1659, 0.1665, 0.0561], ["Si", 0.3335, 0.4996, 0.0569], ["Si", 0.5004, 0.833, 0.0567], ["Si", 0.4993, 0.3328, 0.0568], ["Si", 0.6665, 0.6664, 0.0556], ["Si", 0.8337, 0.9992, 0.0556], ["Si", 0.6667, 0.1663, 0.0559], ["Si", 0.833, 0.4995, 0.0567], ["Si", 0.0015, 0.8335, 0.0565], ["Si", 0.0003, 0.333, 0.0569], ["C", 0.1667, 0.5, 0.0705], ["C", 0.3333, 0.8333, 0.0705], ["C", 0.1667, 1.0, 0.0705], ["C", 0.3333, 0.3333, 0.0705], ["C", 0.5, 0.6667, 0.0705], ["C", 0.5, 0.1667, 0.0705], ["C", 0.6667, 0.5, 0.0705], ["C", 0.8333, 0.8333, 0.0705], ["C", 0.6667, 1.0, 0.0705], ["C", 0.8333, 0.3333, 0.0705], ["C", 0.0, 0.6667, 0.0705], ["C", 0.0, 0.1667, 0.0705], ["Si", 0.1667, 0.5, 0.113], ["Si", 0.3333, 0.8333, 0.113], ["Si", 0.1667, 1.0, 0.113], ["Si", 0.3333, 0.3333, 0.113], ["Si", 0.5, 0.6667, 0.113], ["Si", 0.5, 0.1667, 0.113], ["Si", 0.6667, 0.5, 0.113], ["Si", 0.8333, 0.8333, 0.113], ["Si", 0.6667, 1.0, 0.113], ["Si", 0.8333, 0.3333, 0.113], ["Si", 0.0, 0.6667, 0.113], ["Si", 0.0, 0.1667, 0.113], ["C", 0.1667, 0.6667, 0.1271], ["C", 0.3333, 0.0, 0.1271], ["C", 0.1667, 0.1667, 0.1271], ["C", 0.3333, 0.5, 0.1271], ["C", 0.5, 0.8333, 0.1271], ["C", 0.5, 0.3333, 0.1271], ["C", 0.6667, 0.6667, 0.1271], ["C", 0.8333, 0.0, 0.1271], ["C", 0.6667, 0.1667, 0.1271], ["C", 0.8333, 0.5, 0.1271], ["C", 0.0, 0.8333, 0.1271], ["C", 0.0, 0.3333, 0.1271], ["Si", 0.1667, 0.6667, 0.1695], ["Si", 0.3333, 0.0, 0.1695], ["Si", 0.1667, 0.1667, 0.1695], ["Si", 0.3333, 0.5, 0.1695], ["Si", 0.5, 0.8333, 0.1695], ["Si", 0.5, 0.3333, 0.1695], ["Si", 0.6667, 0.6667, 0.1695], ["Si", 0.8333, 0.0, 0.1695], ["Si", 0.6667, 0.1667, 0.1695], ["Si", 0.8333, 0.5, 0.1695], ["Si", 0.0, 0.8333, 0.1695], ["Si", 0.0, 0.3333, 0.1695], ["C", 1.0, 0.5, 0.1835], ["C", 0.1667, 0.8333, 0.1835], ["C", 0.0, 0.0, 0.1835], ["C", 0.1667, 0.3333, 0.1835], ["C", 0.3333, 0.6667, 0.1835], ["C", 0.3333, 0.1667, 0.1835], ["C", 0.5, 0.5, 0.1835], ["C", 0.6667, 0.8333, 0.1835], ["C", 0.5, 1.0, 0.1835], ["C", 0.6667, 0.3333, 0.1835], ["C", 0.8333, 0.6667, 0.1835], ["C", 0.8333, 0.1667, 0.1835], ["Si", 1.0, 0.5, 0.226], ["Si", 0.1667, 0.8333, 0.226], ["Si", 0.0, 0.0, 0.226], ["Si", 0.1667, 0.3333, 0.226], ["Si", 0.3333, 0.6667, 0.226], ["Si", 0.3333, 0.1667, 0.226], ["Si", 0.5, 0.5, 0.226], ["Si", 0.6667, 0.8333, 0.226], ["Si", 0.5, 1.0, 0.226], ["Si", 0.6667, 0.3333, 0.226], ["Si", 0.8333, 0.6667, 0.226], ["Si", 0.8333, 0.1667, 0.226], ["C", 0.1667, 0.6667, 0.2401], ["C", 0.3333, 0.0, 0.2401], ["C", 0.1667, 0.1667, 0.2401], ["C", 0.3333, 0.5, 0.2401], ["C", 0.5, 0.8333, 0.2401], ["C", 0.5, 0.3333, 0.2401], ["C", 0.6667, 0.6667, 0.2401], ["C", 0.8333, 0.0, 0.2401], ["C", 0.6667, 0.1667, 0.2401], ["C", 0.8333, 0.5, 0.2401], ["C", 0.0, 0.8333, 0.2401], ["C", 0.0, 0.3333, 0.2401], ["H", 0.1667, 0.6667, 0.2641], ["H", 0.3333, 0.0, 0.2641], ["H", 0.1667, 0.1667, 0.2641], ["H", 0.3333, 0.5, 0.2641], ["H", 0.5, 0.8333, 0.2641], ["H", 0.5, 0.3333, 0.2641], ["H", 0.6667, 0.6667, 0.2641], ["H", 0.8333, 0.0, 0.2641], ["H", 0.6667, 0.1667, 0.2641], ["H", 0.8333, 0.5, 0.2641], ["H", 0.0, 0.8333, 0.2641], ["H", 0.0, 0.3333, 0.2641], ["O", 0.2141, 0.241, 0.7041], ["Be", 0.2205, 0.9303, 0.7351], ["Be", 0.4458, 0.1523, 0.7574], ["O", 0.8809, 0.1019, 0.7873], ["Be", 0.8961, 0.4894, 0.7156], ["O", 0.8435, 0.3419, 0.698], ["O", 0.3335, 0.968, 0.76], ["Be", 0.6997, 0.7665, 0.7563], ["O", 0.3354, 0.0081, 0.9103], ["Be", 0.9066, 0.9823, 0.7195], ["O", 0.3339, 0.657, 0.9651], ["Be", 0.9777, 0.9022, 0.8849], ["Be", 0.8361, 0.3458, 0.6643], ["Be", 0.2458, 0.5724, 0.8541], ["Be", 0.342, 0.8131, 0.951], ["Be", 0.6324, 0.6001, 0.7123], ["Be", 0.541, 0.6745, 0.6654], ["O", 0.3228, 0.1732, 0.6535], ["O", 0.8876, 0.4947, 0.836], ["Be", 0.0701, 0.3729, 0.8906], ["O", 0.5776, 0.2369, 0.7813], ["Be", 0.851, 0.8452, 0.665], ["Be", 0.6201, 0.3406, 0.7187], ["O", 0.2803, 0.5072, 0.8245], ["O", 0.5954, 0.6335, 0.8338], ["Be", 0.0251, 0.8213, 0.78], ["Be", 0.458, 0.9161, 0.6818], ["O", 0.2287, 0.9958, 0.7027], ["Be", 0.2174, 0.8708, 0.6818], ["Be", 0.5294, 0.7959, 0.7995], ["O", 0.998, 0.3163, 0.828], ["Be", 0.1606, 0.4923, 0.7314], ["O", 0.1995, 0.8198, 0.963], ["O", 0.4535, 0.4135, 0.8034], ["O", 0.0988, 0.5029, 0.8703], ["O", 0.1259, 0.8102, 0.6527], ["Be", 0.3872, 0.0391, 0.8472], ["Be", 0.1353, 0.9474, 0.8278], ["O", 0.0271, 0.3201, 0.736], ["O", 0.1655, 0.367, 0.9631], ["Be", 0.2243, 0.0275, 0.8872], ["O", 0.9632, 0.2987, 0.9165], ["Be", 0.5848, 0.3547, 0.8041], ["O", 0.5971, 0.8788, 0.8287], ["O", 0.3721, 0.7725, 0.795], ["Be", 0.6744, 0.3812, 0.9299], ["Be", 0.7474, 0.4702, 0.8505], ["O", 0.3257, 0.1735, 0.9632], ["Be", 0.5898, 0.9132, 0.9411], ["Be", 0.0202, 0.4239, 0.7627], ["Be", 0.9457, 0.82, 0.9443], ["Be", 0.6301, 0.8553, 0.7129], ["Be", 0.7393, 0.5374, 0.7589], ["O", 0.6764, 0.3556, 0.6514], ["O", 0.9686, 0.0097, 0.6506], ["O", 0.8634, 0.1929, 0.9634], ["O", 0.4871, 0.9923, 0.6522], ["O", 0.0367, 0.9412, 0.7997], ["O", 0.9214, 0.1248, 0.7004], ["Be", 0.0569, 0.2045, 0.7228], ["O", 0.6376, 0.3428, 0.964], ["O", 0.7435, 0.6627, 0.7404], ["O", 0.7414, 0.1585, 0.7438], ["Be", 0.7591, 0.9313, 0.8948], ["O", 0.7502, 0.915, 0.7403], ["O", 0.654, 0.8362, 0.9617], ["O", 0.1665, 0.2328, 0.7995], ["O", 0.0545, 0.8137, 0.7436], ["Be", 0.6048, 0.5844, 0.8007], ["Be", 0.2831, 0.6028, 0.7935], ["O", 0.4236, 0.8187, 0.9191], ["Be", 0.9615, 0.6523, 0.6648], ["Be", 0.6408, 0.7859, 0.8462], ["O", 0.3732, 0.1587, 0.8674], ["O", 0.5934, 0.7113, 0.7817], ["Be", 0.876, 0.2409, 0.7172], ["O", 0.3397, 0.221, 0.7579], ["Be", 0.3298, 0.5113, 0.9493], ["O", 0.1041, 0.9341, 0.8626], ["O", 0.1377, 0.3132, 0.6537], ["O", 0.441, 0.4427, 0.867], ["O", 0.7429, 0.5741, 0.8737], ["Be", 0.8346, 0.1544, 0.9287], ["O", 0.495, 0.966, 0.9634], ["Be", 0.8819, 0.5216, 0.8021], ["O", 0.9899, 0.4857, 0.9644], ["Be", 0.4717, 0.8496, 0.8506], ["O", 0.6817, 0.8178, 0.6509], ["O", 0.9686, 0.5061, 0.6508], ["O", 0.575, 0.9568, 0.7056], ["O", 0.524, 0.1783, 0.7233], ["O", 0.8449, 0.6937, 0.6496], ["Be", 0.0094, 0.3488, 0.9503], ["O", 0.1629, 0.0951, 0.9112], ["O", 0.2397, 0.5103, 0.7005], ["O", 0.0053, 0.6681, 0.7873], ["O", 0.5192, 0.3115, 0.917], ["Be", 0.6033, 0.0928, 0.7229], ["O", 0.8792, 0.3652, 0.7838], ["O", 0.3465, 0.531, 0.9142], ["O", 0.7198, 0.525, 0.7929], ["O", 0.5732, 0.6976, 0.7008], ["Be", 0.5968, 0.4335, 0.667], ["O", 0.4584, 0.9693, 0.8651], ["Be", 0.2173, 0.3706, 0.6848], ["O", 0.9308, 0.7858, 0.9108], ["O", 0.2906, 0.9656, 0.8195], ["O", 0.0385, 0.5459, 0.7369], ["Be", 0.0711, 0.1449, 0.8932], ["Be", 0.2558, 0.1333, 0.6846], ["O", 0.4573, 0.4639, 0.9631], ["Be", 0.2173, 0.1677, 0.7361], ["Be", 0.6205, 0.6082, 0.8692], ["Be", 0.9118, 0.5582, 0.949], ["Be", 0.7881, 0.0574, 0.7595], ["Be", 0.4087, 0.9289, 0.898], ["Be", 0.1812, 0.0765, 0.9442], ["Be", 0.9003, 0.2438, 0.8013], ["Be", 0.4295, 0.167, 0.9014], ["Be", 0.4732, 0.3179, 0.8581], ["Be", 0.3192, 0.2904, 0.7863], ["O", 0.0263, 0.976, 0.9616], ["O", 0.8919, 0.8595, 0.699], ["Be", 0.9539, 0.1477, 0.6654], ["Be", 0.8402, 0.6245, 0.9007], ["Be", 0.9848, 0.4358, 0.845], ["O", 0.3008, 0.7951, 0.6916], ["O", 0.1939, 0.5075, 0.7686], ["O", 0.8248, 0.4978, 0.9206], ["Be", 0.9209, 0.7519, 0.7167], ["Be", 0.2918, 0.6513, 0.6831], ["Be", 0.4282, 0.4943, 0.8326], ["O", 0.7102, 0.0134, 0.9168], ["O", 0.8777, 0.6757, 0.9642], ["Be", 0.3192, 0.4143, 0.8903], ["O", 0.6027, 0.3447, 0.8393], ["Be", 0.147, 0.3414, 0.8183], ["Be", 0.3987, 0.684, 0.9006], ["O", 0.9258, 0.6312, 0.6985], ["O", 0.3811, 0.6991, 0.8663], ["O", 0.7531, 0.4238, 0.741], ["O", 0.9205, 0.0118, 0.8858], ["Be", 0.4676, 0.3215, 0.9505], ["Be", 0.7281, 0.2886, 0.7642], ["Be", 0.0311, 0.0854, 0.7859], ["O", 0.5243, 0.5172, 0.6511], ["Be", 0.0509, 0.6704, 0.7547], ["O", 0.1616, 0.302, 0.8823], ["O", 0.0492, 0.0803, 0.7445], ["O", 0.3805, 0.6656, 0.6531], ["Be", 0.3327, 0.9025, 0.7914], ["O", 0.6615, 0.7764, 0.8801], ["O", 0.8451, 0.1971, 0.6502], ["O", 0.5924, 0.4485, 0.7007]]}, "structure_after_r2scan": {"lattice_angstrom": [[9.228, 5.328, 0.0], [-9.228, 5.328, 0.0], [0.0, 0.0, 44.569]], "sites_fractional": [["Si", 0.9964, 0.5025, 0.6142], ["Si", 0.161, 0.8326, 0.6159], ["Si", 0.9963, 0.0045, 0.6139], ["Si", 0.1617, 0.3323, 0.6164], ["Si", 0.3415, 0.6683, 0.6164], ["Si", 0.3291, 0.1672, 0.617], ["Si", 0.502, 0.5016, 0.6138], ["Si", 0.6695, 0.835, 0.6142], ["Si", 0.4959, 0.9995, 0.6165], ["Si", 0.6655, 0.3369, 0.6142], ["Si", 0.8323, 0.6716, 0.6128], ["Si", 0.8309, 0.1716, 0.6136], ["C", 0.1699, 0.6683, 0.6029], ["C", 0.3293, 0.0001, 0.6023], ["C", 0.165, 0.1689, 0.6014], ["C", 0.3317, 0.4984, 0.602], ["C", 0.5017, 0.8355, 0.6014], ["C", 0.497, 0.3326, 0.6013], ["C", 0.6654, 0.668, 0.5993], ["C", 0.8307, 0.0038, 0.6], ["C", 0.6626, 0.1679, 0.6013], ["C", 0.8317, 0.5035, 0.5996], ["C", 0.9998, 0.8382, 0.6002], ["C", 0.9999, 0.3373, 0.6005], ["Si", 0.168, 0.667, 0.5592], ["Si", 0.3321, 0.9999, 0.5593], ["Si", 0.1665, 0.167, 0.5588], ["Si", 0.3325, 0.4993, 0.5589], ["Si", 0.5003, 0.8337, 0.5588], ["Si", 0.4992, 0.3327, 0.5586], ["Si", 0.6664, 0.6667, 0.5577], ["Si", 0.8324, 0.0005, 0.558], ["Si", 0.6656, 0.1666, 0.5586], ["Si", 0.8328, 0.5004, 0.5579], ["Si", 0.0005, 0.8347, 0.5582], ["Si", 0.0005, 0.3342, 0.5584], ["C", 0.1667, 0.5, 0.5444], ["C", 0.3333, 0.8333, 0.5444], ["C", 0.1667, 1.0, 0.5444], ["C", 0.3333, 0.3333, 0.5444], ["C", 0.5, 0.6667, 0.5444], ["C", 0.5, 0.1667, 0.5444], ["C", 0.6667, 0.5, 0.5444], ["C", 0.8333, 0.8333, 0.5444], ["C", 0.6667, 1.0, 0.5444], ["C", 0.8333, 0.3333, 0.5444], ["C", 0.0, 0.6667, 0.5444], ["C", 0.0, 0.1667, 0.5444], ["Si", 0.1667, 0.5, 0.5019], ["Si", 0.3333, 0.8333, 0.5019], ["Si", 0.1667, 1.0, 0.5019], ["Si", 0.3333, 0.3333, 0.5019], ["Si", 0.5, 0.6667, 0.5019], ["Si", 0.5, 0.1667, 0.5019], ["Si", 0.6667, 0.5, 0.5019], ["Si", 0.8333, 0.8333, 0.5019], ["Si", 0.6667, 1.0, 0.5019], ["Si", 0.8333, 0.3333, 0.5019], ["Si", 0.0, 0.6667, 0.5019], ["Si", 0.0, 0.1667, 0.5019], ["C", 0.1667, 0.6667, 0.4877], ["C", 0.3333, 0.0, 0.4877], ["C", 0.1667, 0.1667, 0.4877], ["C", 0.3333, 0.5, 0.4877], ["C", 0.5, 0.8333, 0.4877], ["C", 0.5, 0.3333, 0.4877], ["C", 0.6667, 0.6667, 0.4877], ["C", 0.8333, 0.0, 0.4877], ["C", 0.6667, 0.1667, 0.4877], ["C", 0.8333, 0.5, 0.4877], ["C", 0.0, 0.8333, 0.4877], ["C", 0.0, 0.3333, 0.4877], ["Si", 0.1667, 0.6667, 0.4454], ["Si", 0.3333, 0.0, 0.4454], ["Si", 0.1667, 0.1667, 0.4454], ["Si", 0.3333, 0.5, 0.4454], ["Si", 0.5, 0.8333, 0.4454], ["Si", 0.5, 0.3333, 0.4454], ["Si", 0.6667, 0.6667, 0.4454], ["Si", 0.8333, 0.0, 0.4454], ["Si", 0.6667, 0.1667, 0.4454], ["Si", 0.8333, 0.5, 0.4454], ["Si", 0.0, 0.8333, 0.4454], ["Si", 0.0, 0.3333, 0.4454], ["C", 1.0, 0.5, 0.4314], ["C", 0.1667, 0.8333, 0.4314], ["C", 0.0, 0.0, 0.4314], ["C", 0.1667, 0.3333, 0.4314], ["C", 0.3333, 0.6667, 0.4314], ["C", 0.3333, 0.1667, 0.4314], ["C", 0.5, 0.5, 0.4314], ["C", 0.6667, 0.8333, 0.4314], ["C", 0.5, 1.0, 0.4314], ["C", 0.6667, 0.3333, 0.4314], ["C", 0.8333, 0.6667, 0.4314], ["C", 0.8333, 0.1667, 0.4314], ["Si", 1.0, 0.5, 0.3889], ["Si", 0.1667, 0.8333, 0.3889], ["Si", 0.0, 0.0, 0.3889], ["Si", 0.1667, 0.3333, 0.3889], ["Si", 0.3333, 0.6667, 0.3889], ["Si", 0.3333, 0.1667, 0.3889], ["Si", 0.5, 0.5, 0.3889], ["Si", 0.6667, 0.8333, 0.3889], ["Si", 0.5, 1.0, 0.3889], ["Si", 0.6667, 0.3333, 0.3889], ["Si", 0.8333, 0.6667, 0.3889], ["Si", 0.8333, 0.1667, 0.3889], ["C", 0.1667, 0.6667, 0.3747], ["C", 0.3333, 0.0, 0.3747], ["C", 0.1667, 0.1667, 0.3747], ["C", 0.3333, 0.5, 0.3747], ["C", 0.5, 0.8333, 0.3747], ["C", 0.5, 0.3333, 0.3747], ["C", 0.6667, 0.6667, 0.3747], ["C", 0.8333, 0.0, 0.3747], ["C", 0.6667, 0.1667, 0.3747], ["C", 0.8333, 0.5, 0.3747], ["C", 0.0, 0.8333, 0.3747], ["C", 0.0, 0.3333, 0.3747], ["H", 0.1667, 0.6667, 0.3507], ["H", 0.3333, 0.0, 0.3507], ["H", 0.1667, 0.1667, 0.3507], ["H", 0.3333, 0.5, 0.3507], ["H", 0.5, 0.8333, 0.3507], ["H", 0.5, 0.3333, 0.3507], ["H", 0.6667, 0.6667, 0.3507], ["H", 0.8333, 0.0, 0.3507], ["H", 0.6667, 0.1667, 0.3507], ["H", 0.8333, 0.5, 0.3507], ["H", 0.0, 0.8333, 0.3507], ["H", 0.0, 0.3333, 0.3507], ["Si", 0.0009, 0.4971, 0.0017], ["Si", 0.1748, 0.8288, 0.9987], ["Si", 0.0042, 0.9942, 0.9992], ["Si", 0.1676, 0.3374, 1.0], ["Si", 0.3346, 0.6632, 0.0017], ["Si", 0.3321, 0.1641, 0.0007], ["Si", 0.4953, 0.4946, 0.9997], ["Si", 0.6639, 0.8308, 0.9977], ["Si", 0.5019, 0.9944, 0.9995], ["Si", 0.6631, 0.3325, 0.0003], ["Si", 0.8404, 0.6669, 0.0008], ["Si", 0.8379, 0.1668, 0.9996], ["C", 0.1671, 0.6627, 0.0149], ["C", 0.3362, 0.9994, 0.0135], ["C", 0.1653, 0.1661, 0.0129], ["C", 0.3343, 0.4979, 0.0152], ["C", 0.5011, 0.8306, 0.0151], ["C", 0.4978, 0.3306, 0.0147], ["C", 0.6679, 0.6639, 0.0117], ["C", 0.8358, 0.9969, 0.0121], ["C", 0.6684, 0.1657, 0.0125], ["C", 0.8328, 0.4973, 0.0142], ["C", 0.0064, 0.8321, 0.0142], ["C", 0.0007, 0.3316, 0.0151], ["Si", 0.1666, 0.6662, 0.0568], ["Si", 0.3338, 0.9996, 0.0561], ["Si", 0.1658, 0.1666, 0.0561], ["Si", 0.3334, 0.4996, 0.0569], ["Si", 0.5003, 0.8329, 0.0566], ["Si", 0.4993, 0.3328, 0.0567], ["Si", 0.6665, 0.6662, 0.0556], ["Si", 0.8338, 0.9992, 0.0556], ["Si", 0.6667, 0.1663, 0.0559], ["Si", 0.833, 0.4994, 0.0567], ["Si", 0.0016, 0.8334, 0.0564], ["Si", 0.0004, 0.3331, 0.0569], ["C", 0.1667, 0.5, 0.0705], ["C", 0.3333, 0.8333, 0.0705], ["C", 0.1667, 1.0, 0.0705], ["C", 0.3333, 0.3333, 0.0705], ["C", 0.5, 0.6667, 0.0705], ["C", 0.5, 0.1667, 0.0705], ["C", 0.6667, 0.5, 0.0705], ["C", 0.8333, 0.8333, 0.0705], ["C", 0.6667, 1.0, 0.0705], ["C", 0.8333, 0.3333, 0.0705], ["C", 0.0, 0.6667, 0.0705], ["C", 0.0, 0.1667, 0.0705], ["Si", 0.1667, 0.5, 0.113], ["Si", 0.3333, 0.8333, 0.113], ["Si", 0.1667, 1.0, 0.113], ["Si", 0.3333, 0.3333, 0.113], ["Si", 0.5, 0.6667, 0.113], ["Si", 0.5, 0.1667, 0.113], ["Si", 0.6667, 0.5, 0.113], ["Si", 0.8333, 0.8333, 0.113], ["Si", 0.6667, 1.0, 0.113], ["Si", 0.8333, 0.3333, 0.113], ["Si", 0.0, 0.6667, 0.113], ["Si", 0.0, 0.1667, 0.113], ["C", 0.1667, 0.6667, 0.1271], ["C", 0.3333, 0.0, 0.1271], ["C", 0.1667, 0.1667, 0.1271], ["C", 0.3333, 0.5, 0.1271], ["C", 0.5, 0.8333, 0.1271], ["C", 0.5, 0.3333, 0.1271], ["C", 0.6667, 0.6667, 0.1271], ["C", 0.8333, 0.0, 0.1271], ["C", 0.6667, 0.1667, 0.1271], ["C", 0.8333, 0.5, 0.1271], ["C", 0.0, 0.8333, 0.1271], ["C", 0.0, 0.3333, 0.1271], ["Si", 0.1667, 0.6667, 0.1695], ["Si", 0.3333, 0.0, 0.1695], ["Si", 0.1667, 0.1667, 0.1695], ["Si", 0.3333, 0.5, 0.1695], ["Si", 0.5, 0.8333, 0.1695], ["Si", 0.5, 0.3333, 0.1695], ["Si", 0.6667, 0.6667, 0.1695], ["Si", 0.8333, 0.0, 0.1695], ["Si", 0.6667, 0.1667, 0.1695], ["Si", 0.8333, 0.5, 0.1695], ["Si", 0.0, 0.8333, 0.1695], ["Si", 0.0, 0.3333, 0.1695], ["C", 1.0, 0.5, 0.1835], ["C", 0.1667, 0.8333, 0.1835], ["C", 0.0, 0.0, 0.1835], ["C", 0.1667, 0.3333, 0.1835], ["C", 0.3333, 0.6667, 0.1835], ["C", 0.3333, 0.1667, 0.1835], ["C", 0.5, 0.5, 0.1835], ["C", 0.6667, 0.8333, 0.1835], ["C", 0.5, 1.0, 0.1835], ["C", 0.6667, 0.3333, 0.1835], ["C", 0.8333, 0.6667, 0.1835], ["C", 0.8333, 0.1667, 0.1835], ["Si", 1.0, 0.5, 0.226], ["Si", 0.1667, 0.8333, 0.226], ["Si", 0.0, 0.0, 0.226], ["Si", 0.1667, 0.3333, 0.226], ["Si", 0.3333, 0.6667, 0.226], ["Si", 0.3333, 0.1667, 0.226], ["Si", 0.5, 0.5, 0.226], ["Si", 0.6667, 0.8333, 0.226], ["Si", 0.5, 1.0, 0.226], ["Si", 0.6667, 0.3333, 0.226], ["Si", 0.8333, 0.6667, 0.226], ["Si", 0.8333, 0.1667, 0.226], ["C", 0.1667, 0.6667, 0.2401], ["C", 0.3333, 0.0, 0.2401], ["C", 0.1667, 0.1667, 0.2401], ["C", 0.3333, 0.5, 0.2401], ["C", 0.5, 0.8333, 0.2401], ["C", 0.5, 0.3333, 0.2401], ["C", 0.6667, 0.6667, 0.2401], ["C", 0.8333, 0.0, 0.2401], ["C", 0.6667, 0.1667, 0.2401], ["C", 0.8333, 0.5, 0.2401], ["C", 0.0, 0.8333, 0.2401], ["C", 0.0, 0.3333, 0.2401], ["H", 0.1667, 0.6667, 0.2641], ["H", 0.3333, 0.0, 0.2641], ["H", 0.1667, 0.1667, 0.2641], ["H", 0.3333, 0.5, 0.2641], ["H", 0.5, 0.8333, 0.2641], ["H", 0.5, 0.3333, 0.2641], ["H", 0.6667, 0.6667, 0.2641], ["H", 0.8333, 0.0, 0.2641], ["H", 0.6667, 0.1667, 0.2641], ["H", 0.8333, 0.5, 0.2641], ["H", 0.0, 0.8333, 0.2641], ["H", 0.0, 0.3333, 0.2641], ["O", 0.2157, 0.2407, 0.7037], ["Be", 0.2229, 0.9286, 0.7346], ["Be", 0.4483, 0.152, 0.7572], ["O", 0.8862, 0.1016, 0.7869], ["Be", 0.898, 0.4871, 0.7154], ["O", 0.8429, 0.3383, 0.6981], ["O", 0.3338, 0.9674, 0.76], ["Be", 0.6973, 0.7614, 0.756], ["O", 0.3385, 0.0083, 0.91], ["Be", 0.9083, 0.9792, 0.7195], ["O", 0.335, 0.6575, 0.965], ["Be", 0.979, 0.9013, 0.8847], ["Be", 0.8363, 0.3424, 0.6641], ["Be", 0.248, 0.574, 0.8537], ["Be", 0.3433, 0.8142, 0.9511], ["Be", 0.6313, 0.595, 0.7122], ["Be", 0.5421, 0.6725, 0.6653], ["O", 0.3253, 0.1739, 0.6533], ["O", 0.8882, 0.4902, 0.8358], ["Be", 0.0744, 0.374, 0.8907], ["O", 0.5792, 0.2345, 0.7815], ["Be", 0.8515, 0.8419, 0.6647], ["Be", 0.6237, 0.3376, 0.7182], ["O", 0.2827, 0.5077, 0.8244], ["O", 0.5994, 0.6348, 0.8332], ["Be", 0.0282, 0.8199, 0.7798], ["Be", 0.4593, 0.9145, 0.6818], ["O", 0.2303, 0.9951, 0.7024], ["Be", 0.22, 0.8701, 0.6813], ["Be", 0.5283, 0.794, 0.7989], ["O", 0.0008, 0.3145, 0.828], ["Be", 0.162, 0.4895, 0.7312], ["O", 0.2004, 0.8205, 0.9628], ["O", 0.456, 0.4122, 0.8035], ["O", 0.1014, 0.5026, 0.87], ["O", 0.1275, 0.8079, 0.6526], ["Be", 0.3943, 0.0427, 0.8476], ["Be", 0.1409, 0.9495, 0.8278], ["O", 0.0282, 0.317, 0.7357], ["O", 0.166, 0.3675, 0.9631], ["Be", 0.2264, 0.0273, 0.8873], ["O", 0.9667, 0.2981, 0.9164], ["Be", 0.5867, 0.3528, 0.8041], ["O", 0.597, 0.8774, 0.8279], ["O", 0.3715, 0.7709, 0.7944], ["Be", 0.6739, 0.3822, 0.9301], ["Be", 0.75, 0.4698, 0.8504], ["O", 0.3272, 0.1747, 0.9632], ["Be", 0.593, 0.9136, 0.9415], ["Be", 0.0215, 0.4206, 0.7624], ["Be", 0.948, 0.8201, 0.9444], ["Be", 0.6322, 0.8522, 0.7127], ["Be", 0.7385, 0.5334, 0.7587], ["O", 0.6757, 0.3525, 0.6514], ["O", 0.9692, 0.0073, 0.6507], ["O", 0.8651, 0.1925, 0.9634], ["O", 0.4846, 0.9904, 0.6523], ["O", 0.0421, 0.941, 0.7995], ["O", 0.9209, 0.1206, 0.7005], ["Be", 0.0588, 0.2023, 0.7222], ["O", 0.638, 0.3437, 0.964], ["O", 0.7386, 0.6562, 0.7405], ["O", 0.7432, 0.1548, 0.744], ["Be", 0.763, 0.9334, 0.8945], ["O", 0.7518, 0.9115, 0.7404], ["O", 0.6552, 0.8351, 0.9618], ["O", 0.1702, 0.2324, 0.7996], ["O", 0.0564, 0.8109, 0.7433], ["Be", 0.6069, 0.5833, 0.8002], ["Be", 0.2838, 0.6012, 0.793], ["O", 0.4247, 0.8191, 0.919], ["Be", 0.9609, 0.648, 0.6644], ["Be", 0.6471, 0.7889, 0.845], ["O", 0.3756, 0.1601, 0.8674], ["O", 0.5903, 0.7075, 0.7812], ["Be", 0.8768, 0.2377, 0.717], ["O", 0.3431, 0.2229, 0.7574], ["Be", 0.3302, 0.5118, 0.9494], ["O", 0.1069, 0.9346, 0.8626], ["O", 0.1393, 0.3136, 0.6535], ["O", 0.4443, 0.4448, 0.8668], ["O", 0.7468, 0.5762, 0.8732], ["Be", 0.837, 0.1545, 0.9288], ["O", 0.4971, 0.9664, 0.9633], ["Be", 0.885, 0.5196, 0.8019], ["O", 0.9887, 0.4843, 0.9642], ["Be", 0.4766, 0.8518, 0.8509], ["O", 0.6822, 0.8161, 0.651], ["O", 0.9684, 0.5028, 0.6508], ["O", 0.5771, 0.9539, 0.7054], ["O", 0.5271, 0.1754, 0.7234], ["O", 0.8456, 0.6914, 0.6497], ["Be", 0.0103, 0.3482, 0.9505], ["O", 0.1686, 0.0988, 0.9113], ["O", 0.2404, 0.5089, 0.7004], ["O", 0.0089, 0.667, 0.7873], ["O", 0.5189, 0.3135, 0.9171], ["Be", 0.6055, 0.0892, 0.723], ["O", 0.8815, 0.3626, 0.7837], ["O", 0.3458, 0.5307, 0.914], ["O", 0.7218, 0.5231, 0.7928], ["O", 0.5739, 0.6943, 0.7008], ["Be", 0.5939, 0.4282, 0.6666], ["O", 0.468, 0.9747, 0.8654], ["Be", 0.2199, 0.3709, 0.6841], ["O", 0.9337, 0.7863, 0.9108], ["O", 0.2968, 0.9678, 0.8199], ["O", 0.0393, 0.5432, 0.7369], ["Be", 0.0755, 0.1463, 0.8931], ["Be", 0.2566, 0.1326, 0.684], ["O", 0.4579, 0.4648, 0.9631], ["Be", 0.2204, 0.1679, 0.7356], ["Be", 0.6258, 0.6122, 0.8685], ["Be", 0.9099, 0.5565, 0.9492], ["Be", 0.7903, 0.0541, 0.7596], ["Be", 0.4153, 0.9324, 0.8981], ["Be", 0.1825, 0.079, 0.9445], ["Be", 0.9027, 0.2415, 0.8013], ["Be", 0.4282, 0.1685, 0.9019], ["Be", 0.476, 0.3193, 0.8583], ["Be", 0.3222, 0.2906, 0.7861], ["O", 0.0281, 0.9763, 0.9616], ["O", 0.8928, 0.8565, 0.699], ["Be", 0.9509, 0.1418, 0.6652], ["Be", 0.8418, 0.6252, 0.9006], ["Be", 0.9863, 0.433, 0.845], ["O", 0.302, 0.7944, 0.6923], ["O", 0.1952, 0.5039, 0.7684], ["O", 0.824, 0.4981, 0.9205], ["Be", 0.9286, 0.7525, 0.7158], ["Be", 0.293, 0.6507, 0.6831], ["Be", 0.4311, 0.4949, 0.8323], ["O", 0.7127, 0.0132, 0.9169], ["O", 0.8786, 0.6756, 0.9641], ["Be", 0.3224, 0.4144, 0.8902], ["O", 0.6048, 0.3441, 0.8394], ["Be", 0.1502, 0.3402, 0.8187], ["Be", 0.395, 0.6832, 0.9007], ["O", 0.9277, 0.6286, 0.6983], ["O", 0.3811, 0.7014, 0.8664], ["O", 0.7544, 0.4206, 0.741], ["O", 0.925, 0.0136, 0.8858], ["Be", 0.4684, 0.3231, 0.9509], ["Be", 0.7295, 0.2857, 0.7642], ["Be", 0.0351, 0.085, 0.7859], ["O", 0.5237, 0.5148, 0.6511], ["Be", 0.0534, 0.6682, 0.7547], ["O", 0.1654, 0.3028, 0.8817], ["O", 0.0527, 0.0787, 0.744], ["O", 0.3805, 0.6656, 0.6531], ["Be", 0.3353, 0.9031, 0.7914], ["O", 0.6677, 0.7803, 0.8789], ["O", 0.8446, 0.1938, 0.6503], ["O", 0.5934, 0.4443, 0.7004]]}, "definitions": "The barrier for holes is the channel's valence edge less the insulator's, and that for electrons is the insulator's conduction edge less the channel's. By our own rule, the glass's valence edge passes over one filled level for every 20 anions, which in oxides usually puts it 0.2 to 0.7 eV under the highest, and with nitrogen can put it further. Its conduction edge passes over up to as many empty levels that are spread over fewer than ten atoms.", "run_times": ["r²SCAN and HSE06 on the channel's crystal (8 atoms): 8 s on 16 vCPUs (Intel Xeon).", "melt, quench and vibrations of the glass with PET-MAD, 6 runs (152 atoms): 3,662 to 5,825 s each on 4 vCPUs (AMD EPYC).", "r²SCAN relaxation of the glass in the DFT code, 6 runs (152 atoms): 61 to 230 s each on 16 vCPUs (AMD EPYC, Intel Xeon).", "levels of the glass in the DFT code, once with HSE06 and twice with dielectric-dependent PBE0, 6 runs (152 atoms): 126 to 235 s each on 16 vCPUs (AMD EPYC, Intel Xeon).", "melt and quench of the insulator on the channel with PET-MAD, 10 runs (322 atoms): 1,888 to 2,488 s each on 16 vCPUs (AMD EPYC).", "r²SCAN relaxation of the stack in the DFT code, 10 runs (418 atoms): 136 to 324 s each on 16 vCPUs (AMD EPYC)."]}